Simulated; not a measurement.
{"formula": "LaRhIrSi2", "space_group": "I-4m2", "property": "plasma frequency and Fermi velocity", "method": {"name": "r²SCAN", "program": "The DFT code and BoltzTraP2 26.3.1", "known_error": "In our tests on 28 metals, its plasma frequencies missed the measured ones by 13% in the median and were mostly too high, most of all in the magnets Fe and FeSn, at 1.7 and 2.6 times the measured."}, "notes": ["BoltzTraP2 interpolated the bands from 210 irreducible k-points. The sums over the Fermi surface are at 300 K, without spin–orbit coupling. The plasma frequency is Drude's, unscreened. All electrons are taken to have one mean free path λ, which isn't calculated. Correlations that make electrons heavier are left out."], "structure": {"cell": {"a": 4.121, "c": 10.39}, "sites": [["La", "2a", 0, 0, 0], ["Rh", "2c", 0, 0.5, 0.25], ["Ir", "2d", 0, 0.5, 0.75], ["Si", "4e", 0, 0, 0.3698]], "relaxed_in": "r²SCAN", "starting_structure": "a calculated one from the Alexandria database"}, "values": {"plasma_frequency_eV": 4.04, "rms_fermi_velocity_1e5_m_per_s": 5.53, "resistivity_times_mean_free_path_1e-16_ohm_m2": 18.1, "lowest_plasma_frequency_eV": 3.27, "highest_plasma_frequency_eV": 5.25, "resistivity_times_mean_free_path_along_best_axis_1e-16_ohm_m2": 11.3, "resistivity_times_mean_free_path_along_worst_axis_1e-16_ohm_m2": 25.9}, "ground_state": {"method": "r²SCAN", "program": "dft", "energy_above_hull_meV_per_atom": 0, "magnetic_order": "none"}, "notes_on_the_results": {"notes": ["The plasma frequency is 3.27 eV in the ab plane and 5.25 along c, with a root mean square of 4.04. On their own k-mesh, these sums have 0.36 states per eV and atom at the Fermi level.", "The resistivity times λ is 25.9 × 10⁻¹⁶ Ω m² in the ab plane and 11.3 along c, with a harmonic mean of 18.1."]}, "run_times": {"this_property": ["r²SCAN single point with band energies, 3 runs (5 atoms, 512 k-points): from 10 s (bands at 89 k-points) to 26 s (bands at 320 k-points) on 4 vCPUs (AMD EPYC), summing to 54 s.", "BoltzTraP2, band interpolation and Boltzmann transport, 2 runs (5 atoms, 5 bands): 7 s (89 irreducible k-points) and 8 s (210 irreducible k-points) on 4 vCPUs (AMD EPYC).", "Together these used 4.6 vCPU-minutes."]}}